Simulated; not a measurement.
{"property": "core-level binding energies and their shifts (XPS)", "surface": "Pt(111), with a quarter layer of O in fcc hollows (2×2)", "species": "AcOH (acetic acid), after a reaction on the surface. It is split into C2H3O (bonded to the surface's O and Pt) and OH (bonded to the surface's Pt). Within the adsorbate 1 C–O bond opened. Within the slab 2 Pt–O bonds opened.", "structure_from": "r²SCAN+rVV10 in our DFT code relaxed it, after a search with a learned potential. That search was for the whole adsorbate and met this product on the way, so other products may lie lower, and the barrier to it wasn't calculated. In that functional it lies at -0.92 eV from the clean slab and the free adsorbate.", "series": ["Core levels of the products of the adsorption of AcOH on metals with adsorbed O, changing the metal, with its usual cover of O"], "slab": "The slab was cut from the bulk crystal, with 4 atomic layers. The lowest 2 are held at the bulk's places. Here its cell has 64 Pt, 6 O, 2 C and 4 H in all, on 1.07 nm², which makes 0.94 of the added species per nm².", "definition": "A binding energy is the energy that takes one electron out of that atom's core shell, with the other electrons relaxed and the nuclei held, as in the main line of an X-ray photoelectron spectrum (XPS). It counts from the Fermi level. For a shift from a gas, the clean face's work function is added. A shift is this line less the other, so that a positive one is a higher binding energy. Its initial-state part is the change in the depth of the shell's Kohn–Sham level without a hole, and its final-state part is the rest, which is negative where the hole is better screened. Satellites, multiplets and vibrations are left out.", "method": "Plane-wave PAW DFT in VASP 6.6.1, in r²SCAN, RPBE and PBEsol, all on that one structure, with a cutoff of 450 eV, real-space projectors, Gaussian smearing of 0.15 eV, a Γ-centred 3×3 mesh, and the Coulomb kernel cut off across the vacuum. The PAW files are Pt, O, C and H. Each energy is the difference of two self-consistent total energies, with and without the hole (ΔSCF). The hole is spherical and has no spin, and the rest of the core is frozen. The runs have no spin. The electron goes to the Fermi level. Our own classical correction, for a charge and its mirror image with the calculated dipole, takes out the repulsion of the hole's periodic images. Charges are Bader's, from critic2, and count the hole's own. They're only a rough guide to a shift, since a hole makes its atom's basin swell, and the border between two atoms of one element moves easily. So a species' gain of Bader electrons overstates what the hole draws from the slab, most of all where its atom is bonded to the surface. A bond here is a distance within about 0.4 Å of the sum of two covalent radii.", "scale": "The calculation gives only differences, so each functional is made to match one measured line of each element, which no shift depends on: O 1s at 539.9 eV in H2O gas (as given by Ozaki et al., 2016); C 1s at 290.84 eV in CH4 gas (as given by Wang and Chong, 2025); Pt 4f7/2 at 71.07 eV from the Fermi level in platinum (as given by NIST Technical Note 1289).", "known_errors": "Our lab check was on faces of metals, clean and with atoms or small molecules. r²SCAN missed 19 measured shifts of the substrate's own top atoms by 0.07 eV on average, or 20% of their mean size (RPBE by 0.06 eV and PBEsol by 0.06 eV), and by 0.1 at most, and had the right sign in 15 of the 15 of 0.2 eV or more. It missed 34 binding energies by 0.20 eV on average, or 0.05% (RPBE by 0.26 eV and PBEsol by 0.27 eV), and by 0.7 at most. In a change of those from one species or surface to another it missed by 0.29 eV, or 23% of the changes' mean size. That met our own marks. On the molecules by which we chose the PAW files, r²SCAN's shifts differed on average from those of all-electron PySCF, whose whole core relaxes, by 0.03 eV for O (2%; 8 molecules; 0.05 eV in the final-state part alone), 0.05 eV for C (1%; 10 molecules; 0.03 eV in the final-state part alone) and 0.03 eV for Pt (2%; 3 molecules; 0.05 eV in the final-state part alone). In tests on Al, Cu or Ru, a line moved by 0.02 eV on average and 0.07 at most with the holes twice as far apart, at the same coverage (6 holes, in PBEsol); by 0.01 eV on average and 0.02 at most with a finer k-mesh (6 holes, in PBEsol); by 0.04 eV on average and 0.14 at most with a cutoff of 600 eV and exact projectors (6 holes, in r²SCAN). At the top of a tall species the holes' distance moved one by 0.11 eV. No thicker slab of a metal was tested. No shift of a surface species from a free molecule was checked against measurements, and such a one also has the error of the face's vacuum level. The lines are for this coverage, and include the field of the species in the other cells. In three PBEsol tests outside metals, a quarter of the coverage moved a line by 0.14 to 0.37 eV, or 14 to 27% of the species' change to the vacuum level. A line also depends on its structure: bonds 0.02 Å shorter moved one molecule's Hf 4f by 0.22 eV.", "substrate": {"about": "Its own lines are of a hole in a supercell of 64 atoms of the bulk crystal, at the slab's calculated lattice. The scales' crystals have lattices of their own, so even a pure metal's line can differ a little from the one that sets its scale.", "binding_energy_eV": {"Pt 4f7/2": {"r²SCAN": 71.06, "RPBE": 71.06, "PBEsol": 71.06}}, "clean_face's_work_function_eV": {"r²SCAN": 5.87, "RPBE": 5.56, "PBEsol": 5.85}, "work_function_with_the_species_in_r²SCAN_eV": 5.28}, "lines": [{"line": "O 1s", "atom": "O1", "which_is": "O in C2H3O, bonded to C, and to Pt of the surface", "atoms_like_it_with_itself": 1, "bond_lengths_ang": {"C": [1.27], "surface Pt": [2.07]}, "height_over_the_clean_face's_outermost_heavy_atom_ang": 0.9, "binding_energy_eV": {"r²SCAN": 530.83, "RPBE": 530.86, "PBEsol": 530.97}, "shifts": [{"from": "free AcOH's O bonded to C", "eV": {"r²SCAN": -1.49, "RPBE": -1.67, "PBEsol": -1.44}, "initial-state_part_in_r²SCAN_eV": 2.05, "final-state_part_in_r²SCAN_eV": -3.54}], "in_r²SCAN": {"bader_charge_without_and_with_the_hole_e": [-1.09, -0.7], "species'_gain_of_bader_electrons_with_the_hole": 0.61, "correction_for_the_hole's_images_already_included_eV": -0.03}}, {"line": "C 1s", "atom": "C2", "which_is": "C in C2H3O, bonded to O and C, and to O of the surface", "atoms_like_it_with_itself": 1, "bond_lengths_ang": {"O": [1.27], "C": [1.5], "surface O": [1.27]}, "height_over_the_clean_face's_outermost_heavy_atom_ang": 1.5, "binding_energy_eV": {"r²SCAN": 287.0, "RPBE": 286.82, "PBEsol": 286.92}, "shifts": [{"from": "free AcOH's C bonded to 2 O and C", "eV": {"r²SCAN": -2.39, "RPBE": -2.58, "PBEsol": -2.4}, "initial-state_part_in_r²SCAN_eV": 1.03, "final-state_part_in_r²SCAN_eV": -3.42}], "in_r²SCAN": {"bader_charge_without_and_with_the_hole_e": [1.62, 0.45], "species'_gain_of_bader_electrons_with_the_hole": 1.28, "correction_for_the_hole's_images_already_included_eV": -0.03}}, {"line": "O 1s", "atom": "O3", "which_is": "O in OH, bonded to H, and to Pt of the surface", "atoms_like_it_with_itself": 1, "bond_lengths_ang": {"H": [0.97], "surface Pt": [1.98]}, "height_over_the_clean_face's_outermost_heavy_atom_ang": 0.9, "binding_energy_eV": {"r²SCAN": 529.35, "RPBE": 529.42, "PBEsol": 529.5}, "shifts": [{"from": "free AcOH's O bonded to H and C", "eV": {"r²SCAN": -4.92, "RPBE": -5.03, "PBEsol": -4.79}, "initial-state_part_in_r²SCAN_eV": -0.57, "final-state_part_in_r²SCAN_eV": -4.35}], "in_r²SCAN": {"bader_charge_without_and_with_the_hole_e": [-0.99, -0.75], "species'_gain_of_bader_electrons_with_the_hole": 0.6, "correction_for_the_hole's_images_already_included_eV": -0.01}}, {"line": "C 1s", "atom": "C4", "which_is": "C in C2H3O, bonded to 3 H and C", "atoms_like_it_with_itself": 1, "bond_lengths_ang": {"H": [1.09, 1.09, 1.09], "C": [1.5]}, "height_over_the_clean_face's_outermost_heavy_atom_ang": 3.0, "binding_energy_eV": {"r²SCAN": 284.35, "RPBE": 284.46, "PBEsol": 284.37}, "shifts": [{"from": "free AcOH's C bonded to 3 H and C", "eV": {"r²SCAN": -1.36, "RPBE": -1.47, "PBEsol": -1.34}, "initial-state_part_in_r²SCAN_eV": 0.6, "final-state_part_in_r²SCAN_eV": -1.96}], "in_r²SCAN": {"bader_charge_without_and_with_the_hole_e": [-0.01, -1.09], "species'_gain_of_bader_electrons_with_the_hole": 0.51, "correction_for_the_hole's_images_already_included_eV": -0.29}}, {"line": "Pt 4f7/2", "atom": "Pt5", "which_is": "surface Pt bonded to 9 Pt, and to O of the species", "atoms_like_it_with_itself": 1, "bond_lengths_ang": {"Pt": "2.76 to 2.83", "species O": [2.07]}, "height_over_the_clean_face's_outermost_heavy_atom_ang": -1.2, "binding_energy_eV": {"r²SCAN": 71.17, "RPBE": 71.12, "PBEsol": 71.12}, "shifts": [{"from": "the substrate's own line", "eV": {"r²SCAN": 0.11, "RPBE": 0.06, "PBEsol": 0.06}, "initial-state_part_in_r²SCAN_eV": 0.04, "final-state_part_in_r²SCAN_eV": 0.07}], "in_r²SCAN": {"bader_charge_without_and_with_the_hole_e": [0.2, 0.2], "correction_for_the_hole's_images_already_included_eV": 0.0}}, {"line": "Pt 4f7/2", "atom": "Pt6", "which_is": "surface Pt bonded to 9 Pt, and to O of the species", "atoms_like_it_with_itself": 1, "bond_lengths_ang": {"Pt": "2.71 to 2.88", "species O": [1.98]}, "height_over_the_clean_face's_outermost_heavy_atom_ang": -1.1, "binding_energy_eV": {"r²SCAN": 71.59, "RPBE": 71.52, "PBEsol": 71.5}, "shifts": [{"from": "the substrate's own line", "eV": {"r²SCAN": 0.53, "RPBE": 0.45, "PBEsol": 0.44}, "initial-state_part_in_r²SCAN_eV": 0.4, "final-state_part_in_r²SCAN_eV": 0.13}], "in_r²SCAN": {"bader_charge_without_and_with_the_hole_e": [0.3, 0.28], "correction_for_the_hole's_images_already_included_eV": 0.0}}, {"line": "O 1s", "atom": "O7", "which_is": "surface O bonded to Pt, and to C of the species", "atoms_like_it_with_itself": 1, "bond_lengths_ang": {"Pt": [2.07], "species C": [1.27]}, "height_over_the_clean_face's_outermost_heavy_atom_ang": 0.9, "binding_energy_eV": {"r²SCAN": 530.8, "RPBE": 530.83, "PBEsol": 530.94}, "in_r²SCAN": {"bader_charge_without_and_with_the_hole_e": [-1.08, -0.7], "correction_for_the_hole's_images_already_included_eV": -0.03}}], "agreement_of_the_functionals": {"shifts_whose_sign_they_agree_on": 5, "shifts_whose_sign_they_disagree_on": 0, "other_shifts_within_0.1_eV_of_zero_in_one_or_more": 1, "their_mean_span": "0.16 eV, or 9% of the shifts' mean size"}, "clean_face's_top_atoms'_binding_energies_in_r²SCAN_eV": ["O bonded to 3 Pt, 0.0 Å deep: 530.16", "Pt bonded to O and 9 Pt, 1.1 Å deep: 71.41", "Pt bonded to 9 Pt, 1.3 Å deep: 70.64", "Pt bonded to 12 Pt, 3.5 Å deep: 70.99"], "structure": {"about": "In Å, with z along the outward normal. The atoms with lines are numbered, and the rest of the species and the slab's nearest atoms follow.", "cell_ang": [[11.102, 0.0, 0.0], [-5.551, 9.615, 0.0], [0.0, 0.0, 22.0]], "atoms": ["O1 0.00 0.00 0.00", "C2 -0.54 -0.99 0.58", "O3 1.66 -2.47 0.00", "C4 -0.48 -0.99 2.08", "Pt5 0.19 0.13 -2.06", "Pt6 1.60 -2.33 -1.98", "O7 -1.13 -1.97 0.04", "H 0.42 -1.55 2.35", "H -1.35 -1.50 2.49", "H -0.40 0.02 2.46", "H 2.59 -2.56 0.23", "Pt -1.17 -2.30 -2.00", "Pt 0.20 -4.65 -2.07", "Pt 2.98 -4.68 -2.13", "Pt 4.33 -2.23 -2.07", "Pt 0.20 -1.44 -4.33", "Pt 1.54 0.95 -4.34", "Pt 2.99 0.08 -2.03", "Pt -1.15 2.59 -2.02", "Pt 1.56 -3.83 -4.35", "Pt 2.98 -1.43 -4.26", "Pt -2.62 0.11 -2.09", "Pt 1.55 2.58 -2.03", "Pt -1.20 0.96 -4.36", "O -2.58 1.75 -0.90", "O -5.34 -3.06 -0.87", "O 2.99 1.74 -0.89", "Pt -3.92 -2.22 -2.05"]}, "run_times": ["the ground state of a slab in VASP, in PBEsol and then RPBE and then r²SCAN (76 atoms): 1,994 s on 16 vCPUs (AMD EPYC).", "a core hole of a slab in VASP, in PBEsol and then RPBE and then r²SCAN, 7 runs (76 atoms): 1,603 to 2,299 s each on 16 vCPUs (AMD EPYC, Intel Xeon)."]}